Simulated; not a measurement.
{"formula": "Ba3MgTa2O9", "space_group": "P-3m1", "property": "the band gap in the modified Becke–Johnson potential, a semilocal stand-in for a hybrid", "method": {"name": "the mBJ potential, starting from the crystal as relaxed in r²SCAN", "program": "VASP 6.6.1", "run_in": "mBJ", "in_general": "Tran and Blaha's potential (2009) is made for gaps. It is self-consistent on the ground state's structure and magnetic order, without spin–orbit coupling. In our tests against measured gaps, it erred by 0.2 eV without bias for 29 common s–p semiconductors, where r²SCAN was 0.55 too low. mBJ averaged 0.7 too low for wide-gap insulators, 0.4 for empty d shells and 1.3 for copper(I). Open d shells can be far off. VASP gives the potential and its levels, and our own scripts find the band edges.", "caveats": ["The authors of mBJ fitted its two parameters to the measured band gaps of 23 solids, and this crystal may have been among them."]}, "values": {"band_gap_in_mBJ_in_eV": 4.58, "excess_of_the_least_direct_gap_over_the_band_gap_in_mBJ_in_eV": 0.19}, "structure": {"cell": {"a": 5.781, "c": 7.102}, "sites": [["Ba", "1a", 0, 0, 0], ["Ba", "2d", "1/3", "2/3", 0.3363], ["Mg", "1b", 0, 0, 0.5], ["Ta", "2d", "1/3", "2/3", 0.823], ["O", "3e", 0.5, 0, 0], ["O", "6i", 0.1719, 0.8281, 0.6752]], "relaxed_in": "r²SCAN", "starting_structure": "a measured one from the Crystallography Open Database"}, "notes_on_the_results": {"notes": ["Band gap in mBJ, by VASP, on the structure that r²SCAN gave: 4.58 eV, indirect, from A to Γ. The least direct gap is 4.77 eV, at a point near k = (0, 0, 0.19). Here k is in the reciprocal axes of the conventional cell.", "The potential's strength c, which follows from the cell's mean of |∇ρ|/ρ, is 1.39. Becke and Johnson's own potential has c = 1.", "Band gap in r²SCAN itself, by our DFT code in the ground state: 3.89 eV, indirect, from A to Γ."]}, "run_times": {"this_calculation": ["VASP, mBJ ground state and band-edge search (15 atoms, 4×4×4 k-mesh): 2.6 min on 16 vCPUs (Intel Xeon)."]}}